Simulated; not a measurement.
{"formula": "Zn(NO3)2·2H2O", "space_group": "P2_1/c", "property": "Seebeck coefficient against doping and temperature", "of": {"carriers": "electrons"}, "method": {"name": "Boltzmann equation at a constant relaxation time, on r²SCAN's bands with spin–orbit coupling and without rVV10", "program": "The DFT code and BoltzTraP2 26.3.1", "known_error": "In our only tests with gaps over 1 eV in r²SCAN, on three oxides and TiCoSb, whose gaps reach 2.2 eV, it fell short of all 14 measured coefficients, typically by a third. Our checks add no k-points between the lines that a note describes, so a value can occasionally be off by several times what they show, above all where many bands cross near an edge, as in a supercell."}, "notes": ["Each mass is that of one parabolic band with as many electrons and the same conductivity or Seebeck coefficient.", "The values without an axis are for grains of all orientations side by side. In so low a symmetry the axes are the conductivity's principal ones, which are found anew at each doping and temperature.", "While one sign of carrier conducts, the coefficient depends on how the relaxation time changes with energy, and not on its length. The second set of values has scattering in proportion to the density of states, which in doped crystals missed measurements by more, nearly always falling short, and sometimes had the wrong sign.", "Doping only moves the Fermi level in the static crystal's bands, which is crude at 10²¹ per cm³. Phonon drag and polarons are left out, and whether the crystal can be so doped or so heated isn't calculated.", "The remaining notes are on the crystal's structure and ground state.", "The gap in r²SCAN+rVV10 is typically 20 to 30% too narrow, by our tests."], "caution": "Some of these results are doubtful; see the notes after them.", "values": {"net_doping_per_cm3": [1e+18, 1e+19, 1e+20, 1e+21], "seebeck_coefficient_microvolt_per_K": {"300 K": [-763, -564, -366, -169], "600 K": [-806, -607, -408, -208], "900 K": [-825, -626, -428, -227]}, "seebeck_coefficient_with_scattering_by_density_of_states_microvolt_per_K": {"300 K": [-743, -545, -348, -161], "600 K": [-795, -597, -398, -198], "900 K": [-815, -616, -418, -216]}, "seebeck_coefficient_by_axis_microvolt_per_K": {"best conducting": {"300 K": [-769, -571, -372, -174], "600 K": [-807, -609, -410, -209], "900 K": [-824, -625, -426, -225]}, "second": {"300 K": [-754, -555, -358, -163], "600 K": [-803, -605, -406, -206], "900 K": [-826, -627, -429, -228]}, "third": {"300 K": [-751, -553, -355, -159], "600 K": [-802, -603, -405, -205], "900 K": [-829, -630, -432, -232]}}, "conductivity_over_relaxation_time_1e18_per_ohm_m_s": {"300 K": [0.0047, 0.047, 0.47, 4.4], "600 K": [0.0035, 0.035, 0.35, 3.3], "900 K": [0.0026, 0.026, 0.26, 2.4]}, "conductivity_over_relaxation_time_by_axis_1e18_per_ohm_m_s": {"best conducting": {"300 K": [0.0087, 0.087, 0.86, 8.3], "600 K": [0.0067, 0.067, 0.67, 6.3], "900 K": [0.005, 0.05, 0.49, 4.6]}, "second": {"300 K": [0.003, 0.03, 0.29, 2.6], "600 K": [0.0021, 0.021, 0.21, 2.0], "900 K": [0.0016, 0.016, 0.16, 1.5]}, "third": {"300 K": [0.0025, 0.024, 0.24, 2.2], "600 K": [0.0017, 0.017, 0.17, 1.6], "900 K": [0.0013, 0.013, 0.13, 1.2]}}, "fermi_level_above_the_conduction_band_bottom_eV": {"300 K": [-0.17, -0.11, -0.05, 0.02], "600 K": [-0.39, -0.27, -0.16, -0.03], "900 K": [-0.63, -0.45, -0.27, -0.09]}, "conductivity_mass_in_electron_masses": {"300 K": [6.0, 6.0, 6.1, 6.5], "600 K": [8.0, 8.0, 8.1, 8.5], "900 K": [11, 11, 11, 12]}, "seebeck_mass_in_electron_masses": {"300 K": [8.1, 8.0, 8.0, 7.3], "600 K": [5.6, 5.6, 5.6, 5.1], "900 K": [4.3, 4.3, 4.3, 4.0]}, "highest_power_factor_over_relaxation_time_1e10_W_per_m_K2_s": {"300 K": 13, "600 K": 14, "900 K": 12}, "doping_at_that_power_factor_per_cm3": {"300 K": 9e+20, "600 K": 1e+21, "900 K": 1e+21}, "seebeck_coefficient_at_that_power_factor_microvolt_per_K": {"300 K": -182, "600 K": -208, "900 K": -227}, "gap_of_these_bands_eV": 3.87}, "structure": {"cell": {"a": 5.576, "b": 5.899, "c": 8.421, "beta": 89.32}, "sites": [["Zn", "2a", 0, 0, 0], ["N", "4e", 0.2541, 0.148, 0.6979], ["H", "4e", 0.2056, 0.6665, 0.892], ["H", "4e", 0.4118, 0.7197, 0.4837], ["O", "4e", 0.0486, 0.1111, 0.7577], ["O", "4e", 0.2406, 0.7552, 0.4908], ["O", "4e", 0.266, 0.2364, 0.07], ["O", "4e", 0.4365, 0.0764, 0.7584]], "relaxed_in": "r²SCAN+rVV10", "starting_structure": "a measured one from the Crystallography Open Database"}, "ground_state": {"method": "r²SCAN+rVV10", "program": "dft", "energy_above_hull_meV_per_atom": 0, "magnetic_order": "none"}, "notes_on_the_results": {"notes": ["The electrons are so heavy that they may hop rather than move in bands, which the calculation assumes.", "The bands have a gap of 3.87 eV, against a gap of 3.88 eV without spin–orbit coupling.", "Within 0.3 eV of their bottom, the conduction bands have minima at the zone-boundary point k = (0, 0.5, 0.5) (one valley, shared by 2 bands), at a point near k = (0, 0.23, 0) (2 valleys, 0.23 eV higher) and at the zone-boundary point k = (0.5, 0.5, 0) (one valley, 0.26 eV higher). Here k is in the reciprocal axes of the conventional cell. Valleys with a barrier of under 15 meV between them count as one. Where two bands cross, the interpolation can make the crossing look like a valley.", "The sums count the calculated bands' states within 1.2 eV of the band edges, with BoltzTraP2's limit on the Fermi function's argument (fd._FD_XMAX) set to 60. For the second set, our script finds the mean squared velocity at each energy in bins of 0.005 meV, on up to eight randomly shifted k-meshes.", "BoltzTraP2 interpolated the bands from 466 k-points that symmetry leaves distinct, and misses further points near the edges by about 1 meV. The crystal's lattice planes lie up to 8.4 Å apart, so each k-point near a band edge was put on a line of 12 across the zone, at right angles to those planes. As a check, the sums were repeated with lines of half as many, and with a Fourier series that is smoother from one line to the next, each time with other random shifts. That changes the given tables of Seebeck coefficients and conductivities by 2% or less, with a coefficient's size taken as at least 86 μV/K and at most 500.", "The highest power factor is sought among the dopings of 10¹⁷ to 10²¹ per cm³ that give the coefficient the carriers' own sign, and leave the Fermi level within 0.5 eV of the gap. At 600 and 900 K it is still rising at one of those limits.", "The remaining notes are on the crystal's structure and ground state.", "Its volume ends 6% smaller than in the measured structure from which it began. The calculation leaves out thermal and zero-point expansion."]}, "run_times": {"this_property": ["r²SCAN single point (30 atoms, 36 k-points): 12 s on 4 vCPUs (Intel Xeon 6975P-C).", "r²SCAN single point (30 atoms, 150 k-points): 6 s on 16 vCPUs (AMD EPYC).", "r²SCAN single point with band energies (30 atoms, 36 k-points, bands at 97 k-points): 7 s on 16 vCPUs (AMD EPYC).", "r²SCAN single point with band energies (30 atoms, 36 k-points, bands at 19 k-points): 10 s on 4 vCPUs (AMD EPYC 9R45).", "r²SCAN+SOC single point with band energies, 2 runs (30 atoms, 36 k-points): 26 s (bands at 48 k-points) and 42 s (bands at 101 k-points) on 16 vCPUs (AMD EPYC).", "r²SCAN+SOC single point with band energies, 2 runs (30 atoms, 36 k-points): 1.9 min (bands at 178 k-points) and 2.3 min (bands at 177 k-points) on 16 vCPUs (Intel Xeon).", "BoltzTraP2, band interpolation and Boltzmann transport, 3 runs (30 atoms, 11 bands): from 10 s to 13 s (both of those: 466 irreducible k-points) on 4 vCPUs (AMD EPYC), summing to 35 s.", "BoltzTraP2, band interpolation and search for valleys (30 atoms, 11 bands, 117 irreducible k-points): 2 s on 4 vCPUs (AMD EPYC).", "Together these used 92 vCPU-minutes."]}}